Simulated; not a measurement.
{"formula": "Li3Nd2YSe6", "space_group": "C2/m", "property": "band gap", "method": {"name": "HSE06, without phonons or spin–orbit coupling", "program": "our DFT code", "known_error": "In our tests on six semiconductors with 4f electrons in the core, HSE06's gap was narrower than the measured one, mostly an edge of absorption, by 0.35 eV on average and by up to 0.6."}, "notes": ["Real 4f levels can lie within the gap, and absorb light below it.", "Coordinates of k are in the reciprocal axes of the conventional cell.", "The remaining notes are on the crystal's structure and ground state.", "Nd is calculated as trivalent, with its 4f electrons held in the core, so their moment and levels are left out. Its PAW file is pslibrary's, regenerated with an added f projector that was set by agreement with VASP."], "values": {"band_gap_eV": 2.21, "gap_type": "indirect", "valence_top_at": "Γ", "conduction_bottom_at": "zone-boundary point k = (0, 1, 0)", "least_direct_gap_eV": 2.74, "least_direct_gap_at": "zone-boundary point k = (0.5, 0.5, −0.5)"}, "structure": {"cell": {"a": 7.198, "b": 12.473, "c": 6.948, "beta": 110.12}, "sites": [["Li", "2a", 0, 0, 0], ["Li", "4g", 0, 0.3381, 0], ["Nd", "4h", 0, 0.1671, 0.5], ["Y", "2d", 0, 0.5, 0.5], ["Se", "4i", 0.2592, 0, 0.7545], ["Se", "8j", 0.2477, 0.3375, 0.7563]], "relaxed_in": "r²SCAN", "starting_structure": "a calculated one from the Alexandria database"}, "ground_state": {"method": "r²SCAN", "program": "our DFT code", "energy_above_hull_meV_per_atom": 2, "band_gap_eV": 1.82, "magnetic_order_without_4f_moments": "none"}, "run_times": {"this_property": ["Our DFT code, HSE06 single point with band energies (12 atoms, 36 k-points, bands at 3 k-points): 82 s on 16 vCPUs (Intel Xeon)."]}}